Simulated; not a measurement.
{"formula": "CoSn2", "space_group": "C2/m", "property": "electric field gradients and quadrupole couplings", "method": {"name": "r²SCAN", "program": "dft", "known_error": "In our tests on 74 crystals, 83 quadrupole couplings of various elements lay typically 10% from the measured ones, and within 25% four times in five, though small ones can be far off."}, "notes": ["The gradients are for atoms at rest. Vzz is the tensor's principal value of largest size. A coupling is the size of eQVzz/h, for the isotope's tabulated quadrupole moment Q (Stone, IAEA, INDC(NDS)-0833, 2021). A site's number counts its element's sites in the structure's order.", "Spin–orbit coupling is left out, which can move the gradients at and beside Sn. In our tests it moved some heavy elements' by next to nothing, and Bi's in Bi₂Se₃ by over half.", "The remaining notes are on the crystal's structure and ground state.", "r²SCAN puts the magnetic metals Cr, Fe and Co too low in energy beside many of their compounds, so one that has been made can seem unstable, most of all where that element is among its competing phases. r²SCAN puts grey tin, the reference for Sn, about 0.1 eV per atom too far below white tin, the metal (against the real difference in Mehl et al., arXiv:2010.07168). So a metal's formation energy can be about 0.1 eV too high for each Sn atom, as our fit to measured intermetallics also finds, with a wide scatter. That changes its energy above the hull only where elemental Sn is a competing phase."], "caution": "Some of these results are doubtful; see the notes after them.", "values": {"sites": {"Co": {"Vzz_1e21_V_per_m2": -1.41, "asymmetry": 0.05, "Vzz_axis": "along b", "isotope": "59Co", "quadrupole_coupling_size_MHz": 14.4, "highest_NQR_line_MHz": 3.08}, "Sn1": {"Vzz_1e21_V_per_m2": -25.4, "asymmetry": 0.71}, "Sn2": {"Vzz_1e21_V_per_m2": 20.8, "asymmetry": 0.01}}}, "structure": {"cell": {"a": 12.57, "b": 4.038, "c": 4.934, "beta": 102.21}, "sites": [["Co", "4i", 0.2095, 0, 0.3397], ["Sn", "4i", 0.1744, 0, 0.8207], ["Sn", "4i", 0.4197, 0, 0.6909]], "relaxed_in": "r²SCAN", "starting_structure": "a calculated one from the Alexandria database"}, "ground_state": {"method": "r²SCAN", "program": "dft", "energy_above_hull_meV_per_atom": 152, "magnetic_order": "none"}, "notes_on_the_results": {"notes": ["By Löwdin's projections, Co's d orbitals hold 8.09 electrons, and dxy + dx²−y² − (dxz + dyz)/2 − dz² is +0.02, with z along the axis of Vzz. These counts move charge from anions to cations, so they compare only between sites with like neighbours, and to about 0.03 electron. A positive imbalance makes Vzz more positive, but uneven p orbitals, which aren't counted, often outweigh it.", "At Sn1 and Sn2, a coarser mesh of k-points may change the gradient by up to a quarter, or by 0.04 × 10²¹ V/m² where it is small.", "The remaining notes are on the crystal's structure and ground state.", "Another structure of this formula, one built by analogy with a form of IrSn₂, in space group Fm-3m, lies 94 meV per atom below the crystal.", "Another structure of this formula, a measured one (COD 1524261) in space group I4/mcm, lies 38 meV per atom below the crystal."]}, "run_times": {"this_property": ["r²SCAN single point with electric field gradients, 2 runs (6 atoms): 18 s (1,600 k-points) and 34 s (3,360 k-points) on 16 vCPUs (Intel Xeon).", "r²SCAN single point (6 atoms, 768 k-points): 48 s on 4 vCPUs (Intel Xeon).", "Together these used 17 vCPU-minutes."]}}